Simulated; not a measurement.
{"formula": "HfSiO4", "space_group": "I4_1/amd", "property": "core-level shift in X-ray photoemission", "of": {"line": "O 1s", "reference": "IrO₂, in space group 136"}, "method": {"name": "r²SCAN without spin–orbit coupling, with a core electron taken out of one atom in a supercell of 48 atoms, and the valence electrons relaxed (ΔSCF). Our own script subtracts the reference crystal's result", "program": "VASP 6.6.1, with our DFT code and pydefect 0.10.1 for a charged supercell's images", "known_error": "In our tests on 16 lines of oxides with a gap, 11 shifts were 0.4 to 1.5 eV above the measured ones, by 1.1 on average, and the others, which were Ti's and those of the narrow-gap Bi₂O₂Se, were up to 0.8 below them."}, "notes": ["The hole leaves the supercell charged. The screening part includes a correction of +0.70 eV for its periodic images, with the electrons' permittivity of 3.6 to 3.8 that our DFT code gives in r²SCAN.", "Counted from the valence band's top, as the known error's measurements of such crystals are too, a shift tells as much of that top as of the atom's charge. Counted from the Fermi level, as most spectra are, the line would lie higher by up to that top's real distance from the conduction band. The top is r²SCAN's, whose error differs between kinds of state, so a small shift between two crystals with unlike tops may be the functional's.", "A positive shift is a higher binding energy than the reference's. The initial-state part is from the level's depth in the ground state, and the screening part is positive where the hole is screened less well than in the reference. Satellites, vibrations and surfaces are left out.", "The level's depth is from the crystal's own cell, and the screening part from two runs of the supercell with the same settings, with the hole and without. There the hole's atom is a species of its own, and the others may have softer PAW files.", "The reference was calculated at its measured structure.", "The remaining notes are on the crystal's structure and ground state.", "The gap in r²SCAN is typically 20 to 30% too narrow, by our tests."], "structure": {"origin_choice": 2, "cell": {"a": 6.582, "c": 5.971}, "sites": [["Hf", "4a", 0, 0.75, 0.125], ["Si", "4b", 0, 0.25, 0.375], ["O", "16h", 0, 0.0654, 0.1949]], "relaxed_in": "r²SCAN", "starting_structure": "a measured one from the Crystallography Open Database"}, "values": {"binding_energy_from_the_valence_band_top_eV": 528.65, "binding_energy_shift_eV": -1.35, "initial_state_part_eV": -3.68, "screening_part_eV": 2.33, "counted_from": "the valence band's top", "reference_counted_from": "the Fermi level"}, "ground_state": {"method": "r²SCAN", "program": "our DFT code", "energy_above_hull_meV_per_atom": 0, "magnetic_order": "none"}, "run_times": {"this_property": ["Our DFT code, r²SCAN DFPT permittivity and Born charges with their ground state (12 atoms, 4×4×4 k-mesh, 4×4×4 k-mesh for the density and further k-points of its own for the field's response): 12 s on 4 vCPUs (AMD EPYC).", "pydefect, image-charge correction: 3 s on 4 vCPUs (Intel Xeon).", "Its runs, timed or not, include those on its reference."]}}